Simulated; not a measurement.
{"subject": "Segregation of S to the coincidence interface of Cu(111) with two sheets of 2H-MoS2", "series": ["Guests at the coincidence interface of Cu(111) with two sheets of 2H-MoS2, in which the guest changes", "S at the interfaces of Cu (fcc), in which the other material or the faces that meet changes"], "method": "Plane-wave PAW r²SCAN+rVV10, at a cutoff of 450 eV, with no spin–orbit coupling, zero-point energy or entropy. The periodic cell has 186 sites and one guest for every 1.04 nm² of the interface, 11.0 Å from its images. Its size is fixed, and its second interface, whose atoms are held, is 12.5 Å away across the Cu. The learned potential PET-MAD proposed forms at the interface from 76 starts. r²SCAN+rVV10 relaxed 8 of those forms, mostly the likeliest to be lowest. The perfect crystal, in a cell of 108 sites, was searched likewise. The starts had the guest both on sites and in holes, and an atom that it replaces goes to the perfect crystal. A guest beside a vacancy wasn't tried, and a large one may lie lower there. Nor was it tried on the sites of the MoS2 or inside that, where it may lie lower. Relaxations ran to 0.015 eV/Å, looser than the program's default, on 4 k-points with a Gaussian smearing of 0.25 eV. Each energy is a single point on 24 k-points, at a smearing of 0.15 eV, with a search for lower electronic states, extrapolated to no smearing. In those the program solves a few k-points and interpolates to the rest, which isn't its default, and the search's trials take a coarser mesh. The other cells' meshes are about as dense. The other methods are such single points on r²SCAN+rVV10's lowest structures, scaled to their own volume of Cu: rev-vdW-DF2 (360 eV, lengths × 1.0138) and RPBE+D4 (360 eV, lengths × 0.998). Neighbours are an element's atoms up to 1.25 times as far as its nearest. A segregation energy is a form's energy less that of the guest's lowest form in the perfect crystal, so a negative one means that the interface binds it. Whether the guest would dissolve or precipitate isn't tested.", "known_errors": "In our tests on 6 cases at interfaces, twice the area moved the lowest segregation energy by 0.04 eV on average (8% of the mean size, and at most 0.11 eV), and the change in the work of separation by 0.07 eV on average (8% of the mean size, and at most 0.18 eV). Harder searches on other potentials found a form over 0.05 eV lower, in the bulk or at the interface, in none of 20 random cases, and on the faces in 4 of 20. None of those tests had a compound wire or SiO2. ", "lab_check": "Too few measurements could be compared to pass or fail our segregation energies at interfaces. Against the only one, a loosely measured enthalpy at Al's interface with Al₂O₃, r²SCAN bound the guest too weakly, by 57% of the measured size.", "clean_interface": {"method": "r²SCAN+rVV10", "surface_cells_of_wire_and_partner": [19, 12], "angle_between_their_shortest_lattice_vectors_deg": 6.6, "wire_strain_percent": 0, "partner_principal_strains_percent": [-0.2, -0.2], "wire_thickness_A": 12.5, "partner_thickness_A": 11.7, "wire_atoms_in_a_full_layer": 19, "wire_atoms_added_at_the_interface": 0, "wires_outer_layers": [{"atoms": 19, "spacing_from_the_partners_first_layer_A": 2.32}], "pairs_across_the_interface": {"Cu-Mo": {"shortest_A": 3.98}, "Cu-S": {"shortest_A": 2.3, "within_2.84_A": {"pairs_per_nm2": 17.3, "mean_A": 2.55}}}, "work_of_separation_J_m2": 1.04, "work_of_parting_one_layer_within_the_wire_J_m2": 3.53, "found_by": "learned potentials' searches over translations and the number of the wire's atoms, with the lowest forms relaxed in r²SCAN+rVV10. The orientation and termination were chosen, and the interface was kept sharp."}, "in_the_perfect_crystal": [{"form": "in place of Cu", "r²SCAN+rVV10": {"site_without_the_guest": {"neighbours": "12 Cu at a mean 2.52 Å", "Voronoi_volume_A3": 11.3}, "guest_to_neighbours_A": {"Cu": [2.54, 2.54, 2.54, 2.54, 2.55, 2.55, 2.55, 2.55, 2.55, 2.55, 2.55, 2.56]}, "guest_Voronoi_volume_A3": 11.7, "largest_move_of_the_host_A": 0.03, "guest_Bader_charge_e": -0.74}}], "at_the_interface": [{"form": "in place of Cu, 1.3 Å from the plane (the roomiest site)", "such_places_per_nm2": 0.96, "r²SCAN+rVV10": {"site_without_the_guest": {"neighbours": "9 Cu at a mean 2.48 Å and 3 S at a mean 3.04 Å", "Voronoi_volume_A3": 12.6}, "guest_to_neighbours_A": {"Cu": [2.37, 2.37, 2.37, 2.52, 2.52, 2.52, 2.52, 2.52, 2.53], "S": [3.23, 3.23, 3.23]}, "guest_Voronoi_volume_A3": 12.8, "largest_move_of_the_host_A": 0.06, "guest_Bader_charge_e": -0.78, "segregation_energy_eV": -1.03}}, {"form": "in place of Cu, 1.2 Å from the plane", "such_places_per_nm2": 2.88, "r²SCAN+rVV10": {"site_without_the_guest": {"neighbours": "9 Cu at a mean 2.49 Å and 3 S at a mean 3.08 Å", "Voronoi_volume_A3": 12.6}, "guest_to_neighbours_A": {"Cu": [2.35, 2.36, 2.4, 2.46, 2.5, 2.5, 2.53, 2.57, 2.64], "S": [3.1, 3.16, 3.57]}, "guest_Voronoi_volume_A3": 12.9, "largest_move_of_the_host_A": 0.12, "guest_Bader_charge_e": -0.77, "segregation_energy_eV": -0.97}}, {"form": "in place of Cu, 1.2 Å from the plane", "such_places_per_nm2": 2.88, "r²SCAN+rVV10": {"site_without_the_guest": {"neighbours": "9 Cu at a mean 2.49 Å and 3 S at a mean 3.01 Å", "Voronoi_volume_A3": 12.6}, "guest_to_neighbours_A": {"Cu": [2.36, 2.38, 2.39, 2.5, 2.51, 2.54, 2.55, 2.55, 2.57], "S": [3.08, 3.16, 3.37]}, "guest_Voronoi_volume_A3": 12.9, "largest_move_of_the_host_A": 0.13, "guest_Bader_charge_e": -0.77, "segregation_energy_eV": -0.92}}, {"form": "in place of Cu, 1.1 Å from the plane", "such_places_per_nm2": 2.88, "r²SCAN+rVV10": {"site_without_the_guest": {"neighbours": "9 Cu at a mean 2.51 Å and 1 S at a mean 2.50 Å", "Voronoi_volume_A3": 12.5}, "guest_off_that_site_A": 0.37, "guest_to_neighbours_A": {"Cu": [2.35, 2.35, 2.42, 2.44, 2.5, 2.53, 2.54, 2.56, 2.59], "S": [3.08, 3.27, 3.39]}, "guest_Voronoi_volume_A3": 12.9, "largest_move_of_the_host_A": 0.34, "guest_Bader_charge_e": -0.77, "segregation_energy_eV": -0.91}}, {"form": "in place of Cu, 1.1 Å from the plane", "such_places_per_nm2": 2.88, "r²SCAN+rVV10": {"site_without_the_guest": {"neighbours": "9 Cu at a mean 2.51 Å and 1 S at a mean 2.49 Å", "Voronoi_volume_A3": 12.5}, "guest_off_that_site_A": 0.35, "guest_to_neighbours_A": {"Cu": [2.35, 2.35, 2.42, 2.42, 2.49, 2.53, 2.55, 2.57, 2.7], "S": [3.03, 3.19, 3.64]}, "guest_Voronoi_volume_A3": 13.0, "largest_move_of_the_host_A": 0.32, "guest_Bader_charge_e": -0.77, "segregation_energy_eV": -0.87}}, {"form": "in place of Cu, 1.1 Å from the plane", "such_places_per_nm2": 2.88, "r²SCAN+rVV10": {"site_without_the_guest": {"neighbours": "1 S at a mean 2.38 Å and 9 Cu at a mean 2.53 Å", "Voronoi_volume_A3": 12.5}, "guest_off_that_site_A": 0.43, "guest_to_neighbours_A": {"Cu": [2.33, 2.35, 2.44, 2.47, 2.47, 2.5, 2.53, 2.63, 2.65], "S": [3.02, 3.24, 3.66]}, "guest_Voronoi_volume_A3": 12.9, "largest_move_of_the_host_A": 0.48, "guest_Bader_charge_e": -0.77, "segregation_energy_eV": -0.77}}, {"form": "in place of Cu, 3.3 Å from the plane (the tightest site)", "such_places_per_nm2": 2.88, "r²SCAN+rVV10": {"site_without_the_guest": {"neighbours": "12 Cu at a mean 2.50 Å", "Voronoi_volume_A3": 11.1}, "guest_to_neighbours_A": {"Cu": [2.33, 2.37, 2.38, 2.51, 2.51, 2.53, 2.57, 2.6, 2.61, 2.65, 2.75, 2.8]}, "guest_Voronoi_volume_A3": 11.5, "largest_move_of_the_host_A": 0.11, "guest_Bader_charge_e": -0.74, "segregation_energy_eV": 0.13}}], "lowest_form": {"segregation_energy_eV": {"r²SCAN+rVV10": -1.03, "rev-vdW-DF2": -0.88, "RPBE+D4": -0.92}, "agreement": "The methods agree on the sign. In r²SCAN+rVV10, rev-vdW-DF2 and RPBE+D4 the interface binds the guest. They span 0.15 eV, or 15% of the largest."}, "cohesion": {"method": "The cell is parted between its two materials by 13 Å of vacuum, with a dipole correction, and relaxed. The change in the work of separation is the guest's energy on the faces less that in its lowest form at the interface (Rice and Wang's measure), so a positive one strengthens it and a negative one embrittles it. This is ideal brittle parting, with no plasticity, and it matters only as far as the guest gathers there. r²SCAN+rVV10 relaxed 4 of the potential's forms on the faces. The two materials stay joined at the cell's second interface.", "lab_check": "This sort missed its lab check, of the sign of a guest's effect on adhesion. With the guest in the lowest form that counted on either face, r²SCAN (in some cases r²SCAN+rVV10) had the right sign in 12 of 13 cases where it lowers a measured adhesion, and in 6 of 11 where it raises one (3 of 11 before we found values on oxides' faces unsound, and stopped counting them). With the guest kept on the wire's face those were 9 of 13 and 9 of 11. Most of the measurements are loose, and a bare face can be far more reactive than a real one.", "with_the_guest_on_the_face_of_the_wire": {"form": "added, 1.6 Å beyond the outermost plane of the face of Cu", "r²SCAN+rVV10": {"guest_to_neighbours_A": {"Cu": [2.2, 2.21, 2.21]}, "largest_move_of_the_host_A": 0.11, "guest_Bader_charge_e": -0.64, "change_in_work_function_eV": 0.18, "segregation_energy_eV": -2.21}, "change_in_work_of_separation_eV_per_guest": {"r²SCAN+rVV10": -1.18, "rev-vdW-DF2": -0.97, "RPBE+D4": -1.01}, "at_this_coverage": {"r²SCAN+rVV10": {"J_m2": -0.18, "percent_of_the_clean_work": -17.4}}, "agreement": "The methods agree on the sign. In r²SCAN+rVV10, rev-vdW-DF2 and RPBE+D4 it lowers the work of separation of the interface. They span 0.21 eV, or 18% of the largest."}, "with_the_guest_on_the_face_of_the_other_material": {"form": "added, 1.9 Å beyond the outermost plane of the face of MoS2", "r²SCAN+rVV10": {"guest_to_neighbours_A": {"S": [1.93]}, "largest_move_of_the_host_A": 0.06, "guest_Bader_charge_e": -0.12, "change_in_work_function_eV": 0.24, "segregation_energy_eV": 0.51}, "change_in_work_of_separation_eV_per_guest": {"r²SCAN+rVV10": 1.53, "rev-vdW-DF2": 1.44, "RPBE+D4": 1.5}, "at_this_coverage": {"r²SCAN+rVV10": {"J_m2": 0.24, "percent_of_the_clean_work": 22.6}}, "agreement": "The methods agree on the sign. In r²SCAN+rVV10, rev-vdW-DF2 and RPBE+D4 it raises the work of this parting, which isn't the easiest. They span 0.09 eV, or 6% of the largest."}}, "structure": {"about": "The lowest form at the interface, relaxed in r²SCAN+rVV10, in Å, from the guest outwards. The interface is normal to z.", "cell": [[-10.069, 4.36, 0.0], [1.259, -10.901, 0.0], [0.0, 0.0, 24.256]], "atoms": "S 0.00 0.00 0.00; Cu 1.27 0.75 -1.85; Cu 0.00 -1.47 -1.86; Cu -1.28 0.74 -1.85; Cu 2.51 0.00 0.22; Cu 1.19 -2.19 0.30; Cu -1.25 2.17 0.22; Cu -1.26 -2.17 0.22; Cu 1.30 2.14 0.31; Cu -2.51 0.06 0.30; S 0.24 -1.84 2.64; S -1.72 0.73 2.64; S 1.48 1.14 2.64; Cu 2.52 -1.49 -1.78; Cu -2.56 -1.44 -1.77; Cu 0.02 2.93 -1.77; Cu 1.27 -0.73 -3.86; Cu -1.28 -0.73 -3.86; Cu 0.00 1.48 -3.85; Mo 0.00 0.01 4.19; Cu 1.25 -3.65 -1.71; Cu 2.53 2.92 -1.70; Cu 3.77 0.73 -1.77; Cu -3.80 0.74 -1.71; Cu -1.26 -3.63 -1.77; Cu -2.52 2.90 -1.77; Cu 3.71 -2.13 0.35; Cu -3.71 -2.15 0.35; Cu -0.01 4.29 0.36; Cu -0.05 -4.39 0.31; Cu 3.83 2.16 0.31; Cu -3.79 2.24 0.31; S 3.37 -1.48 2.65; S -2.98 -2.17 2.65; S -0.40 3.68 2.65; Cu 0.01 -2.92 -3.82; Cu 2.52 1.48 -3.82; Cu -2.54 1.46 -3.82; Cu -2.53 4.34 0.25; Cu 2.46 -4.37 0.41; Mo -1.27 -2.90 4.21; Mo 3.15 0.37 4.21; Mo -1.89 2.56 4.21; Mo 1.90 -2.54 4.24; Mo -3.16 -0.36 4.24; Mo 1.26 2.93 4.24; Cu -2.52 -2.89 -3.80; Cu 3.77 -0.73 -3.80; Cu -1.25 3.64 -3.80; Cu 2.52 -2.92 -3.79; Cu -3.80 -0.71 -3.79; Cu 1.28 3.65 -3.79; S -1.03 -4.70 2.61; S 4.59 1.48 2.61; Cu 3.76 -3.64 -1.66; S -3.57 3.26 2.61; Cu -1.25 5.08 -1.73; S 2.13 -4.35 2.69; Cu 0.00 0.01 -5.88; S 0.20 -1.79 5.76; S 1.47 1.09 5.76; S -1.67 0.75 5.76; Cu -5.06 2.90 -1.73; Cu -1.26 -2.17 -5.87; Cu 2.52 0.01 -5.87; Cu -1.26 2.20 -5.87; Cu 1.26 -2.19 -5.88; Cu -2.54 0.02 -5.88; Cu 1.27 2.21 -5.88; Cu 1.28 -5.09 -3.77; Cu -3.79 3.63 -3.79; Cu 2.53 -5.81 -1.66; Cu -3.78 5.09 -1.76; Cu 5.05 -4.31 0.41; Cu -5.05 4.38 0.25; S 3.36 -1.43 5.79; S -2.93 -2.18 5.79; S -0.44 3.65 5.79; Mo 0.63 -5.43 4.24; Cu 5.01 -2.91 -3.78; Mo -5.03 2.19 4.24; S 5.22 -4.01 2.69; Cu 0.01 -4.36 -5.85; Cu 3.77 -2.18 -5.86; Cu -3.78 -2.15 -5.86; Cu 3.78 2.21 -5.85; Cu -3.79 2.18 -5.85; Cu 0.02 4.37 -5.86; Cu 3.77 -5.08 -3.75; Cu -2.51 5.81 -3.79; S -1.07 -4.71 5.77; S -3.55 3.30 5.76; Cu -3.75 6.54 0.25; S 2.08 -4.34 5.82; S -4.81 0.39 5.82; S 2.73 3.99 5.82; Mo -3.78 5.10 4.19; Cu 3.81 -6.57 0.41; Mo 3.77 -5.07 4.29; Cu -2.51 4.37 -5.82; Cu 2.53 -4.36 -5.88; Cu 5.03 -5.80 -1.66; Cu 0.00 -1.45 -7.89; Cu -1.27 0.75 -7.89; Cu 1.27 0.75 -7.89; S 3.97 -6.86 2.69; Cu 2.51 -1.45 -7.91; Cu -2.53 -1.43 -7.91; Cu 0.01 2.93 -7.91; Cu -5.03 5.84 -3.79; Cu -1.25 -3.63 -7.87; Cu 3.79 0.76 -7.87; Cu -2.53 2.93 -7.87; Cu 1.26 -3.65 -7.94; Cu -3.81 0.76 -7.94; Cu 2.55 2.94 -7.94; Cu -5.04 4.37 -5.82; Cu 5.02 -4.35 -5.88; S 0.00 0.02 8.88; Cu -5.03 7.29 -1.73; S 1.88 -2.50 8.85; S -3.12 -0.35 8.85; S 1.24 2.91 8.85; S -1.24 -2.89 8.88; S 3.14 0.40 8.88; S -1.90 2.55 8.88; Cu -1.25 5.08 -7.89; Cu 3.76 -3.62 -7.98; Cu -3.77 6.56 -5.82; Cu 3.78 -6.52 -5.88; Cu 5.03 -7.24 -3.77; Cu -5.06 2.93 -7.89; S -5.45 5.81 5.77; Cu -1.24 -0.69 -9.90; Cu 1.23 -0.70 -9.90; Cu 0.01 1.45 -9.90; Cu -3.78 5.10 -7.82; Cu 2.52 -5.81 -7.98; Cu -0.04 -2.91 -9.92; Cu -2.52 1.52 -9.92; Cu 2.56 1.45 -9.92; Mo 5.65 -7.62 4.24; S 0.61 -5.44 8.85; S -4.39 -3.27 8.85; S -5.03 2.22 8.85; Mo 0.22 -1.80 10.43; Mo -1.68 0.74 10.43; Mo 1.46 1.11 10.43; Cu -2.47 -2.88 -9.91; Cu 3.75 -0.67 -9.91; Cu -1.28 3.61 -9.91; Cu 2.45 -2.88 -10.01; Cu -3.73 -0.66 -10.01; Cu 1.28 3.59 -10.01; S 3.78 -5.07 8.80; S -3.78 5.10 8.89; Mo -2.94 -2.17 10.41; Mo 3.36 -1.43 10.41; Mo -0.42 3.65 10.41; Cu 5.04 -5.79 -7.98; Cu -3.80 3.68 -9.86; Cu 1.21 -5.13 -10.01; Mo 2.11 -4.34 10.37; Mo -4.82 0.37 10.37; Mo -1.04 -4.70 10.44; Mo 4.61 1.47 10.44; Mo -3.56 3.28 10.44; Cu 5.01 -2.82 -10.01; Cu -2.53 5.80 -9.86; Cu -5.02 7.30 -7.89; Cu 3.78 -5.07 -10.05; S 0.00 0.02 12.05; S 1.93 -2.55 11.98; S -3.19 -0.36 11.98; S 1.26 2.97 11.98; S -1.26 -2.89 12.03; S 3.15 0.38 12.03; S -1.89 2.56 12.03; Cu -4.99 5.84 -9.86; Mo 3.98 -6.88 10.37; S 0.67 -5.41 11.98; S 5.03 -2.21 11.98; Cu 5.11 -7.26 -10.01; S 3.78 -5.07 11.92; S -3.78 5.11 12.04; S 5.63 -7.58 11.98"}, "run_times": ["r²SCAN+rVV10 stresses of the perfect crystal, for its lattice, in the DFT code (1 atoms): 5 s on 16 vCPUs (AMD EPYC).", "relaxations with the learned potential PET-MAD, which propose the guest's sites, 3 runs (108 to 186 atoms): 115 to 659 s each on 16 vCPUs (AMD EPYC).", "r²SCAN+rVV10 relaxation, 4 runs (108 to 109 atoms): 95 to 140 s each on 8 vCPUs (AMD EPYC).", "r²SCAN+rVV10 single point, with a search for lower electronic states, in the DFT code, 10 runs (108 to 186 atoms): 372 to 3,898 s each on 16 vCPUs (AMD EPYC, Intel Xeon, Intel Xeon Platinum 8488C).", "rev-vdW-DF2 stresses of the perfect crystal, for its lattice, in the DFT code (1 atoms): 6 s on 16 vCPUs (AMD EPYC).", "rev-vdW-DF2 single point, with a search for lower electronic states, in the DFT code, 2 runs (108 atoms): 590 to 672 s each on 8 vCPUs (AMD EPYC, AMD EPYC 9755).", "RPBE+D4 stresses of the perfect crystal, for its lattice, in the DFT code (1 atoms): 6 s on 16 vCPUs (AMD EPYC).", "RPBE+D4 single point, with a search for lower electronic states, in the DFT code, 2 runs (108 atoms): 1,121 to 1,466 s each on 8 vCPUs (Intel Xeon).", "r²SCAN+rVV10 relaxation, 17 runs (186 to 187 atoms): 282 to 776 s each on 16 vCPUs (AMD EPYC, AMD EPYC 9755, Intel Xeon, Intel Xeon 6975P-C, Intel Xeon Platinum 8488C).", "rev-vdW-DF2 single point, with a search for lower electronic states, in the DFT code (186 atoms): 2,108 s on 16 vCPUs (Intel Xeon).", "rev-vdW-DF2 single point, with a search for lower electronic states, in the DFT code, 5 runs (186 to 187 atoms): 33 to 46 s each on one H100.", "RPBE+D4 single point, with a search for lower electronic states, in the DFT code (186 atoms): 716 s on 16 vCPUs (AMD EPYC).", "RPBE+D4 single point, with a search for lower electronic states, in the DFT code, 5 runs (186 to 187 atoms): 30 to 48 s each on one H100.", "r²SCAN+rVV10 single point, with a search for lower electronic states, in the DFT code (186 atoms): 1,332 s on 32 vCPUs (Intel Xeon).", "r²SCAN+rVV10 single point, with a search for lower electronic states, in the DFT code, 4 runs (186 to 187 atoms): 73 to 76 s each on one H100."]}